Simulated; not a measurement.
{"formula": "Li4FeN2", "space_group": "P-1", "property": "altermagnetism and spin splitting", "method": {"name": "r²SCAN", "program": "dft", "known_error": "Its classing of a given order agreed with a second analysis for all 137 antiferromagnets in our tests, so it is as sure as the calculated order and structure."}, "notes": ["These values belong to the calculated collinear order, which may well not be the real one, and another order would have others.", "The remaining notes are on the crystal's structure and ground state.", "r²SCAN can choose the wrong magnetic order, or give one to a crystal that really has none.", "r²SCAN puts the magnetic metals Cr, Fe and Co too low in energy beside many of their compounds, so this crystal's energy above the hull may be too high."], "caution": "The crystal's structure or ground state is in some doubt; see the notes after the results.", "values": {"is_altermagnet": false, "largest_spin_moment_within_a_sphere_μB": 2.3}, "structure": {"cell": {"a": 5.173, "b": 5.768, "c": 6.706, "alpha": 89.96, "beta": 69.53, "gamma": 65.23}, "sites": [["Li", "2i", 0.0342, 0.3664, 0.3607], ["Li", "2i", 0.0845, 0.3395, 0.8597], ["Li", "2i", 0.1728, 0.9319, 0.0874], ["Li", "2i", 0.2212, 0.8885, 0.5591], ["Fe", "2i", 0.4843, 0.5044, 0.1783], ["N", "2i", 0.0961, 0.725, 0.3462], ["N", "2i", 0.14, 0.7069, 0.8381]], "relaxed_in": "r²SCAN", "starting_structure": "a calculated one from the Materials Project"}, "ground_state": {"method": "r²SCAN", "program": "dft", "energy_above_hull_meV_per_atom": 103, "magnetic_order": "antiferromagnetic"}, "notes_on_the_results": {"notes": ["In the calculated order, spins are opposed in all of the Fe–Fe pairs at 2.34 Å. The real crystal's pattern can be another.", "It isn't an altermagnet, since a translation takes one spin's atoms to the other's, which makes the two spins' bands the same at every k-point. None of the orders that were searched is one.", "The remaining notes are on the crystal's structure and ground state.", "The crystal's relaxation began in space group Immm with 7 atoms in the primitive cell, and didn't keep that symmetry.", "Against the structure on which the magnetic orders were first compared, the lowest one's relaxation strains the crystal by up to 9.1% and shifts atoms by up to 0.77 Å.", "Without a U, the gap in r²SCAN of a compound with moments on an open d shell can be several times too narrow."]}}